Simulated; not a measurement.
{"film": "Ir", "face": "Ir(100)", "precursor": "Ir(C2H4)2Cp", "co_reactants": ["CH3OH"], "abbreviations": {"CpH": "cyclopentadiene, C5H6", "Cp": "cyclopentadienyl, C5H5"}, "about": "A calculated cycle of thermal atomic layer deposition (ALD), in growth on one face of the film itself, so it says nothing of nucleation on another material. Its values are calculated, and use a measurement only where they say so. The precursor and the process may never have been tried, and volatility wasn't calculated. * marks an adsorbed species, (g) a gas and (s) a solid. Formulas show which atoms are joined, and no multiple bonds.", "caveat": "In rev-vdW-DF2's tests of this slab with Cl, CO and an adatom, a finer k-mesh than the energies' moved an energy of adsorption by up to 0.009 eV (0.5%), a wider cell (where the site was the same) by 0.02 eV (0.9%), and more held layers by 0.06 eV (3.3%), where the percentages are of those energies' mean size. This face is as it was cut. A real clean Ir(100) takes on a denser, nearly hexagonal top layer, which many adsorbates undo, and which wasn't calculated.", "series": ["Thermal ALD on Ir(100) with CH3OH, in which the metal's precursor changes", "Thermal ALD on Ir(100) from Ir(C2H4)2Cp, in which the co-reactant changes", "Thermal ALD from Ir(C2H4)2Cp and CH3OH, in which the film or its face changes"], "conditions": "Ir(C2H4)2Cp at 10 Pa for 2 s, then CH3OH at 100 Pa for 10 s, each followed by 5 s in vacuum.", "method": {"slab": "The slab was cut from the crystal at rev-vdW-DF2's lattice (a = 3.859 Å), and is 7.7 Å thick, with its lowest 60% of atoms held. In rev-vdW-DF2 its surface energy is 22% above that of the lowest face that was tried, (111).", "dft": "Plane-wave PAW DFT in our DFT code. Each adsorbed fragment and each step was calculated alone on a slab about 11 to 14 Å wide. Learned potentials proposed poses and paths, and rev-vdW-DF2 gave the structures and the adsorbates' harmonic vibrations. r²SCAN+rVV10, optB88-vdW and RPBE are single points on those. optB88-vdW is close kin to rev-vdW-DF2, so their agreement shows little. RPBE has no dispersion, and can leave a molecule unbound on those structures, which acts as a false barrier to its landing, so its kinetics means little for bulky precursors.", "network": "The steps were listed by rule: the loss of each ligand, the scissions of small fragments, chosen transfers of H and of ligands, and the ways to volatile products. A step outside that list may be faster. A metal complex or silane that any of our cycles doses is taken only in the pose in which it lands, even where a step makes it on the face. Some have a form that is lower by 0.2 to about 2 eV, so such a step can be far too slow. A larger ligand breaks down only by the one or two routes that a rough search with the learned potential PET-MAD found easiest, and takes H in one order. That choice matters: for one Ru precursor, adding other cycles' carbon fragments cut the growth 7 to 600 times, and the precursor's own deposition thousands of times.", "rates": "Harmonic transition-state theory, on the adsorbates' own modes less a saddle's lowest, with those under 50 cm⁻¹ raised to that, and ideal gases with their full entropy. There's no tunnelling, and equivalent paths count once. Diffusion and a molecule's landing in its adsorbed state are assumed to have no barrier. An atom joins or leaves a solid, with no barrier, as a bare adatom. On a flat face a lone one usually lies well above the solid, so the last ligand may leave more easily at a real step or island. A metal atom can also do so with one of the face's O, as at a kink, and in a further run with one halogen. Either can give etching, which may or may not be real. Where DFT's layers of a compound film's own elements, or of Al or Zn, gather into islands, atoms also pass straight between those and the solids, which can speed etching as well as growth, though a step's values are a lone adatom's. Other atoms first have to leave theirs.", "simulation": "Our own mean-field rate equations, with 15 sites a nm² and nothing fitted to measurements, ran from the clean face for up to 100 cycles. Residues can go on building up for thousands, so even a growth that isn't marked as still changing may later fall, or stop. By-products never return, one with a metal, Si or B but no C or H leaves no faster than its vapour pressure in that functional allows (where it isn't also a reactant, and the calculated solids and 100 Pa of O2 can make it up; RPBE's is often many powers of ten above the others', and can give false etching), and the face keeps its structure. In a cycle, residues stay on top and block the face, and a solid that their chemical potentials favour is only noted. The precursor was also run by itself, on the steps that all its cycles on this face share, and once more with its metal's carbides, nitrides, oxides and phosphides free to grow and one atomic layer of the film within reach. Any carbon of its own can also become graphite, with no barrier, in a third such run, and in no other. In those three its own O, and its N except on a nitride, are crowded as its other fragments are. No other solid has a surface of its own, so the model can miss the growth of an oxide that ends a real window. The cycles ended sooner only where they repeated exactly, or were very slow to integrate. Any others are marked as still changing if their deposit varied by over 5% plus 0.005 atoms a nm² in the last 30, unless they swing. A swing's mean can depend on the time steps. Bare foreign adatoms that are under 1e-20 a site name no solid, unless the face also holds islands of them, or bare carbon chains.", "crowding": "A fragment's binding weakens as in DFT's layers of it, or of one with the same two or more atoms other than H, and steeply beyond the densest, which a small cell can make too sharp for a large ligand. Any other, and NH3, is raised by the layer's spreading pressure times its van der Waals footprint, and if it's volatile by at most its binding. Any attraction in DFT's layers is left out, unless single atoms gather into islands. A gas with a calculated vapour pressure counts as volatile above 1e-4 Pa, a sharp switch that can itself start or stop the growth. Only this cycle's own layers lend their curves, so another cycle on this face may crowd the same fragment differently. A molecule that may lie on top of the layer takes almost no room, so one that evaporates slowly can pile up past a layer. A metal complex's saddle is raised as its reactants are, and any other by the mean of its two sides. There are no hydrogen bonds between unlike species, so NH3 and H2O are hindered too much. In 5678 of our rev-vdW-DF2 calculations of a fragment or a saddle in a layer of another, made after this rule was chosen, the mean rise was 0.52 eV, and 0.80 eV by this rule, whose mean error was 0.50 eV (77% of the rises' mean size). 40% of those layers were of O, CO, Cl or F, and 75% on pure metals. A full layer can jam, since a step's products need their whole size in it, which can give a false lack of growth. Growth can be very sensitive to those sizes: making one residue 7% smaller cut one cycle's a hundredfold, and giving fragments that differ only in H their own sizes, in place of one, moved some onsets by over 200 K, in several functionals alike. The model also assumes that H crowds only H, that bare metal atoms crowd only each other, that a co-reactant's own O, N, halogen, Si, B, Al or Zn species crowd only each other (but for O beside a halide or oxide precursor), and that all the rest crowd each other. In DFT's layers those groups do crowd each other. The assumption stands in for a real layer's defects and for reactions on top of it, so the groups' amounts can add up to more than a real face holds. One further run has a single group. Where a layer was calculated in two cells, and its lone fragment binds more strongly in the wider one than in the narrower, that gain is left out, as is any smaller repulsion."}, "checks_against_measurements": ["This model missed our pass mark against published processes (70% of each outcome right, and temperatures within 50 K, better than guessing their median and 75% in order). So did an earlier version, whose cases guided its changes. It ran at its own doses, on flat faces, and is fitted to no case, but wasn't built blind to any. Growth counted, self-limited or not, at any temperature that the paper tried, unless one foreign solid stayed favoured. The figures are rev-vdW-DF2's. Its new cases are too few for a pass. Of 6 processes that grew the metal, it grew it in 3, but all of those are just old cases with one more dose. In 6 that grew an oxide or a nitride, it grew no metal, but nothing else either. For 7 precursors, its temperatures of decomposition were a mean 219 K from the published ones (42% of the absolute temperature; +162 K with its sign), or 120 K (23%; +40 K) if their carbon can become graphite, against 85 K for guessing their median. Many of the published ones are only upper bounds, and one is disputed. On the old cases, which are no test of the changes, it grew the metal in 19 of the 24 that did (RPBE in 4, and rev-vdW-DF2 in 2 if every adsorbate crowds every other), and wrongly in 3 of the 11 that didn't. It was off by 78 K (16%; +58 K) in 18 lowest reported temperatures of growth, against 47 K for guessing, and by 267 K (50%; +255 K) in 8 of decomposition, or 126 K (24%; +37 K) with graphite, against 86 K. Temperatures outside 50 to 650 °C count as those ends, and without graphite 9 of the 15 precursors didn't decompose below 650 °C. Most of the processes that grew the metal burn the ligands of Ru, Rh or Ir, and none confirms the model's growth from a chloride, or of a silicide or an aluminide.", "The model also missed our pass mark on published processes for Co, Cu, Ni, Pt, W and four nitrides, with no silicide or aluminide among them. They were listed beforehand, but the model was then changed after runs on closely related cycles, and a few weren't calculated. In rev-vdW-DF2 it grew the metal in 13 of 15 that did (7 if every adsorbate crowds every other, and 4 in RPBE), though two of those were only a Cu precursor's own decomposition. The count stayed at 13 until more of nitrogen's steps were added, which made it 14, but that came after these results had been seen, so the gain is no test. It grew the metal in just 2 of 12 more that had been set aside as poorer tests. It grew a conducting nitride in 2 of 10 that did, and only from 450 °C. Of 28 that gave an oxide, another nitride or nothing, it wrongly grew the conductor in 11 (4 with that crowding), and nothing in 14. With O₂ or O₃ as the only co-reactant, all 12 processes of Co, Cu, Ni and W really gave oxides, but it gave the metal in 7. It was off by a mean 122 K (23% of the absolute temperature; +89 K with its sign) in 11 lowest reported temperatures of growth, most of all on the nitrides, against 79 K for guessing their median. In 11 temperatures of decomposition, many only bounds and none on Cu or Ni, it was off by 264 K (51%; +264 K), or 135 K (26%; +84 K) with graphite, against 66 K. Those figures count as 650 °C the 2 that didn't grow below that, and the 7 that didn't decompose (1 with graphite).", "Against the tabulated enthalpies of 26 whole reactions of 12 precursors (halides, carbonyls and RuO₄), for each molecule of precursor, the mean absolute error was 1.57 eV (47% of the mean size) in rev-vdW-DF2, 1.59 (47%) in r²SCAN+rVV10, 1.94 (57%) in optB88-vdW and 1.76 (52%) in RPBE. Every one was too far uphill in every method, so the methods' spread doesn't show this error. VASP repeated three of them in all but RPBE, and was a further 0.05 to 0.36 eV uphill (2% to 13% of the error). In rev-vdW-DF2, 93 differences between them of over 0.3 eV (5.1 on average) were 15% off, and 95% had the right sign. So rev-vdW-DF2 missed our pass mark (0.5 eV and 15%). For 3 that burn two precursors' ligands, the mean absolute error was 5.53 eV (8.9% of the mean size) in rev-vdW-DF2, 4.46 (7.1%) in r²SCAN+rVV10, 5.67 (9.1%) in optB88-vdW and 4.88 (7.8%) in RPBE. So rev-vdW-DF2 missed our pass mark (the same).", "Against 15 barriers of small molecules on Ru, Rh, Ir and NiAl, derived from measurements (three are those of functionals that match molecular beams, one of them RPBE), the mean absolute error was 0.41 eV (46% of the mean size) in rev-vdW-DF2, 0.50 (55%) in r²SCAN+rVV10, 0.35 (39%) in optB88-vdW and 0.16 (18%) in RPBE. On average rev-vdW-DF2 put the 7 from the gas 0.56 eV (77%) too low, the 5 splittings on the surface 0.29 eV (31%) too low and the 3 recombinations 0.28 eV (22%) too high. In rev-vdW-DF2, 29 differences between them of over 0.2 eV (0.87 on average) were 58% off, and 86% had the right sign. So rev-vdW-DF2 missed our pass mark (0.2 eV and 25%, with differences under 50% off and 85% right in sign). RPBE met it. Trends between faces are barely tested. No measured case had a halogen, a precursor or a large ligand, or was on Mo or a silicide.", "Against 9 binding energies of H, O and small molecules on Ru, Rh and Ir, derived from measurements, the mean absolute error was 0.33 eV (29% of the mean size) in rev-vdW-DF2, 0.49 (43%) in r²SCAN+rVV10, 0.33 (29%) in optB88-vdW and 0.29 (25%) in RPBE. In rev-vdW-DF2, all of them were too strong. RPBE's error is mostly that of NH₃ and two alkanes, which it binds too weakly or not at all. In rev-vdW-DF2, 7 differences between them of over 0.2 eV (0.61 on average) were 25% off, and 100% had the right sign. So rev-vdW-DF2 missed our pass mark (0.2 eV and 25%, with differences under 50% off and 85% right in sign). Trends between faces are barely tested. No measured case had a halogen, a precursor or a large ligand, or was on Mo or a compound."], "this_network": {"fragments": 70, "steps": {"with a saddle": 93, "with no saddle on their lowest proposed path": 1, "with an estimated top": 3, "dropped, since a fragment of theirs falls apart by itself": 1, "left out for want of a value": 1}, "layers": 13, "left_out": ["C2H5* → CH3* + CH2*"]}, "how_steps_are_given": "Each functional's list is the reaction energy and the barrier (electronic, in eV), and log10 of the rate constant per second at 200, 300 and 400 °C. All are for the bare face, and count from reactants that lie apart, so crowding changes them. A rate is the constant times each reactant's coverage, and a landing's is for one site at its dose's pressure. The bonds and the prefactor are rev-vdW-DF2's, and the prefactor goes with the electronic barrier at 300 °C. The lists of fastest steps rank only scissions, chosen transfers and desorption, and not additions or most other reverse steps, which may be faster.", "cycle": {"simulation": "rev-vdW-DF2's at 400 °C", "outcome": "no growth of Ir, with solid C favoured", "route": "A closed route for one unit of film, which doesn't run at any useful rate. It's pieced together from the commonest steps in any of that simulation's cycles, with a preference for taking up a co-reactant and for ordinary by-products.", "net": {"reaction": "Ir(C2H4)2Cp(g) + 5/2 CH3OH(g) → Ir(s) + 9/2 C2H4(g) + 5/2 HCHO(g)", "electronic energy, and free energy at 200, 300 and 400 °C with each gas at 1 bar, in eV": {"rev-vdW-DF2": [2.71, -0.39, -0.95, -1.5], "r²SCAN+rVV10": [3.16, 0.05, -0.5, -1.05], "optB88-vdW": [2.45, -0.66, -1.21, -1.76], "RPBE": [1.93, -1.18, -1.73, -2.28]}, "agreement": "The functionals agree on the sign at 300 °C, where they differ by up to 1.23 eV, or 112% of its mean size.", "by_other_methods": {"about": "Enthalpy at 298 K, partly from measurement. The gases and the solid's free atoms are in each method, in Gaussians, with rev-vdW-DF2's vibrations. The atoms condense by their elements' measured enthalpies of sublimation (CRC Handbook, 2000), and a compound forms from its elements in rev-vdW-DF2. It has no spin–orbit coupling, whose lowering of a heavy atom would put deposition further downhill. No rate or simulation uses it. Against the tabulated enthalpies of 12 reductions of gaseous halides and oxides by H₂, the mean absolute error was 0.46 eV (20% of the mean size) in ωB97M-V, 0.55 (23%) in ωB97M(2) and 0.35 (15%) in CCSD(T). So ωB97M-V missed our pass mark (0.5 eV and 15%). On the 26 reactions by which the slabs' methods were checked, the mean absolute error was 0.72 eV (21% of the mean size) in ωB97M-V, 0.85 (25%) in ωB97M(2) and 0.32 (9.4%) in CCSD(T). On the 3 that burn ligands, the mean absolute error was 1.68 eV (2.7% of the mean size) in ωB97M-V, 1.68 (2.7%) in ωB97M(2) and 0.32 (2.1%) in CCSD(T) (on the 1 that gave a value). No scored case had Rh or Ir.", "enthalpy_at_25_°C_eV": {"CCSD(T)": 2.6, "ωB97M-V": 2.52, "ωB97M(2)": 3.32}}}, "doses": [{"dose": "Ir(C2H4)2Cp", "sum": "Ir(C2H4)2Cp(g) + 5/2 CHCCHC* → Ir(s) + 9/2 C2H4(g) + 9/2 C2* + C*", "steps": [{"step": "Ir(C2H4)2Cp(g) → Ir(C2H4)2(Cp)*", "rev-vdW-DF2": [-1.6, 0.0, 3.7, 3.6, 3.6], "r²SCAN+rVV10": [-2.0, 0.0, 3.7, 3.6, 3.6], "optB88-vdW": [-1.54, 0.0, 3.7, 3.6, 3.6], "RPBE": [0.09, 0.09, -1.9, -1.6, -1.4]}, {"step": "Ir(C2H4)2(Cp)* → Ir(C2H4)2* + (Cp)*", "note": "Its top is the highest of several saddles.", "rev-vdW-DF2": [-4.13, 0.2, 10.4, 10.7, 10.9], "r²SCAN+rVV10": [-4.46, 0.2, 10.4, 10.7, 10.9], "optB88-vdW": [-4.04, 0.2, 10.4, 10.7, 10.9], "RPBE": [-3.4, 0.18, 10.6, 10.9, 11.1], "bonds_at_the_saddle": "Ir–C 2.59 Å", "log10_prefactor": 12.5}, {"step": "Ir(C2H4)2* → Ir(C2H4)* + C2H4*", "rev-vdW-DF2": [-0.24, 0.19, 10.7, 11.0, 11.3], "r²SCAN+rVV10": [-0.2, 0.2, 10.6, 10.9, 11.2], "optB88-vdW": [-0.28, 0.18, 10.9, 11.2, 11.4], "RPBE": [-0.37, 0.2, 10.6, 11.0, 11.2], "bonds_at_the_saddle": "Ir–C 2.99 Å", "log10_prefactor": 12.7}, {"step": "(Cp)* → CHCHCHCHCH*", "rev-vdW-DF2": [0.34, 0.94, 3.0, 4.7, 5.9], "r²SCAN+rVV10": [0.29, 0.91, 3.4, 5.0, 6.2], "optB88-vdW": [0.36, 0.99, 2.5, 4.3, 5.6], "RPBE": [0.38, 0.98, 2.6, 4.4, 5.6], "bonds_at_the_saddle": "C–C 1.98 Å", "log10_prefactor": 13.0}, {"step": "CHCHCHCHCH* → CHCHCCHCH* + H*", "note": "Its lowest proposed path had no saddle. Any further barrier is the height of a pose on that path over the lowest one.", "rev-vdW-DF2": [-0.85, 0.0, 13.0, 13.1, 13.1], "r²SCAN+rVV10": [-1.06, 0.0, 13.0, 13.1, 13.1], "optB88-vdW": [-0.8, 0.0, 13.0, 13.1, 13.1], "RPBE": [-0.77, 0.0, 13.0, 13.1, 13.1], "log10_prefactor": 13.1}, {"step": "CHCHCCHCH* → CHCHCCHC* + H*", "rev-vdW-DF2": [0.44, 1.2, 1.8, 3.9, 5.3], "r²SCAN+rVV10": [0.37, 1.21, 1.7, 3.8, 5.2], "optB88-vdW": [0.48, 1.25, 1.3, 3.4, 4.9], "RPBE": [0.5, 1.24, 1.3, 3.4, 4.9], "bonds_at_the_saddle": "C–H 1.46 Å", "log10_prefactor": 14.4}, {"step": "CHCHCCHC* → CHCCHC* + CH*", "rev-vdW-DF2": [-0.4, 1.25, 0.4, 2.7, 4.2], "r²SCAN+rVV10": [-0.44, 1.28, 0.2, 2.5, 4.1], "optB88-vdW": [-0.26, 1.3, -0.1, 2.2, 3.9], "RPBE": [-0.42, 1.24, 0.6, 2.8, 4.4], "bonds_at_the_saddle": "C–C 2.03 Å", "log10_prefactor": 13.7}, {"step": "CHCCHC* → 2 CHC*", "times": "7/2", "rev-vdW-DF2": [-0.23, 1.36, -0.3, 2.1, 3.9], "r²SCAN+rVV10": [-0.32, 1.38, -0.5, 1.9, 3.7], "optB88-vdW": [-0.22, 1.4, -0.8, 1.7, 3.5], "RPBE": [-0.25, 1.36, -0.3, 2.1, 3.9], "bonds_at_the_saddle": "C–C 1.84 Å", "log10_prefactor": 14.1}, {"step": "Ir(C2H4)* → Ir* + C2H4*", "rev-vdW-DF2": [0.26, 5.0, 6.3, 7.2], "r²SCAN+rVV10": [0.28, 0.68, 5.1, 6.4, 7.2], "optB88-vdW": [0.24, 5.1, 6.3, 7.2], "RPBE": [0.52, 1.0, 1.7, 3.6, 4.8], "bonds_at_the_saddle": "Ir–C 3.28 Å", "log10_prefactor": 12.4}, {"step": "CHC* → C2* + H*", "times": "9/2", "rev-vdW-DF2": [0.73, 1.34, 0.0, 2.3, 3.9], "r²SCAN+rVV10": [0.7, 1.37, -0.4, 2.0, 3.7], "optB88-vdW": [0.73, 1.35, -0.1, 2.2, 3.9], "RPBE": [0.8, 1.4, -0.7, 1.7, 3.4], "bonds_at_the_saddle": "C–H 1.58 Å", "log10_prefactor": 14.1}, {"step": "CH* → C* + H*", "rev-vdW-DF2": [0.09, 1.03, 3.5, 5.2, 6.5], "r²SCAN+rVV10": [0.01, 1.06, 3.3, 5.0, 6.3], "optB88-vdW": [0.13, 1.09, 2.9, 4.8, 6.1], "RPBE": [0.14, 1.08, 3.0, 4.8, 6.1], "bonds_at_the_saddle": "C–H 1.46 Å", "log10_prefactor": 14.3}, {"step": "CHC* + H* → C2H2*", "times": "5/2", "rev-vdW-DF2": [-0.21, 0.73, 5.1, 6.5, 7.4], "r²SCAN+rVV10": [-0.11, 0.81, 4.2, 5.8, 6.8], "optB88-vdW": [-0.27, 0.73, 5.1, 6.5, 7.4], "RPBE": [-0.26, 0.72, 5.2, 6.6, 7.5], "bonds_at_the_saddle": "C–H 1.47 Å", "log10_prefactor": 12.9}, {"step": "C2H2* + H* → CH2CH*", "times": "5/2", "rev-vdW-DF2": [0.76, 1.03, 2.0, 4.0, 5.3], "r²SCAN+rVV10": [0.83, 1.05, 1.8, 3.8, 5.2], "optB88-vdW": [0.77, 1.04, 2.0, 3.9, 5.3], "RPBE": [0.74, 1.0, 2.4, 4.3, 5.6], "bonds_at_the_saddle": "C–H 1.44 Å", "log10_prefactor": 13.1}, {"step": "CH2CH* + H* → C2H4*", "times": "5/2", "rev-vdW-DF2": [0.41, 5.0, 6.4, 7.4], "r²SCAN+rVV10": [0.57, 0.75, 4.4, 5.9, 6.9], "optB88-vdW": [0.24, 5.1, 6.5, 7.4], "RPBE": [0.2, 0.67, 5.2, 6.6, 7.5], "bonds_at_the_saddle": "C–H 1.47 Å", "log10_prefactor": 12.5}, {"step": "C2H4* → C2H4(g)", "times": "9/2", "rev-vdW-DF2": [1.68, 1.68, -0.7, 2.3, 4.4], "r²SCAN+rVV10": [1.92, 1.92, -3.2, 0.2, 2.6], "optB88-vdW": [1.63, 1.63, -0.1, 2.8, 4.8], "RPBE": [0.92, 0.92, 7.4, 9.0, 10.1], "log10_prefactor": 17.1}, {"step": "Ir* → Ir(s)", "reaction_energy_eV": {"rev-vdW-DF2": -0.85, "r²SCAN+rVV10": -0.91, "optB88-vdW": -0.74, "RPBE": -0.7}}]}, {"dose": "CH3OH", "sum": "5/2 CH3OH(g) + 9/2 C2* + C* → 5/2 CHCCHC* + 5/2 HCHO(g)", "steps": [{"step": "CH3OH(g) → CH3OH*", "times": "5/2", "rev-vdW-DF2": [-0.76, 0.0, 5.2, 5.1, 5.1], "r²SCAN+rVV10": [-0.93, 0.0, 5.2, 5.1, 5.1], "optB88-vdW": [-0.78, 0.0, 5.2, 5.1, 5.1], "RPBE": [-0.13, 0.0, 2.6, 2.6, 2.7]}, {"step": "CH3OH* → CH3O* + H*", "times": "5/2", "rev-vdW-DF2": [-0.47, 0.49, 9.1, 9.7, 10.1], "r²SCAN+rVV10": [-0.6, 0.49, 9.1, 9.7, 10.1], "optB88-vdW": [-0.45, 0.54, 8.5, 9.2, 9.7], "RPBE": [-0.26, 0.68, 7.1, 8.1, 8.7], "bonds_at_the_saddle": "O–H 1.28 Å", "log10_prefactor": 14.0}, {"step": "CH3O* → HCHO* + H*", "times": "5/2", "rev-vdW-DF2": [-0.38, 0.59, 8.1, 8.9, 9.5], "r²SCAN+rVV10": [-0.54, 0.61, 7.9, 8.8, 9.4], "optB88-vdW": [-0.21, 7.1, 8.1, 8.8], "RPBE": [-0.15, 0.61, 7.9, 8.8, 9.4], "bonds_at_the_saddle": "C–H 1.44 Å", "log10_prefactor": 14.1}, {"step": "HCHO* → HCHO(g)", "times": "5/2", "rev-vdW-DF2": [1.48, 1.48, 1.8, 4.5, 6.4], "r²SCAN+rVV10": [1.83, 1.83, -1.9, 1.5, 3.8], "optB88-vdW": [1.37, 1.37, 3.0, 5.6, 7.3], "RPBE": [0.61, 0.61, 11.1, 12.2, 13.0], "log10_prefactor": 17.6}, {"step": "2 C* → C2*", "times": "1/2", "rev-vdW-DF2": [1.23, 2.39, -12.5, -8.1, -4.9], "r²SCAN+rVV10": [1.4, 2.52, -14.0, -9.3, -5.9], "optB88-vdW": [1.07, 2.22, -10.7, -6.5, -3.6], "RPBE": [1.23, 2.37, -12.3, -7.9, -4.8], "bonds_at_the_saddle": "C–C 2.08 Å", "log10_prefactor": 12.9}, {"step": "C2* + H* → CHC*", "times": "5", "rev-vdW-DF2": [-0.73, 0.61, 6.5, 7.7, 8.5], "r²SCAN+rVV10": [-0.7, 0.67, 5.8, 7.1, 8.0], "optB88-vdW": [-0.73, 0.62, 6.4, 7.6, 8.4], "RPBE": [-0.8, 0.6, 6.6, 7.7, 8.5], "bonds_at_the_saddle": "C–H 1.58 Å", "log10_prefactor": 13.0}, {"step": "2 CHC* → CHCCHC*", "times": "5/2", "rev-vdW-DF2": [0.23, 1.59, -4.1, -1.1, 1.0], "r²SCAN+rVV10": [0.32, 1.7, -5.3, -2.1, 0.1], "optB88-vdW": [0.22, 1.63, -4.5, -1.5, 0.7], "RPBE": [0.25, 1.61, -4.2, -1.2, 0.9], "bonds_at_the_saddle": "C–C 1.84 Å", "log10_prefactor": 12.9}]}]}, "competing_reactions": {"fastest_steps_of_each_reactant_and_ligand": {"Ir(C2H4)2(Cp)*": [{"step": "Ir(C2H4)2(Cp)* → Ir(C2H4)2* + (Cp)*", "values": "as above"}, {"step": "Ir(C2H4)2(Cp)* → Ir(cyclo[CCHCHCHCH])(C2H4)2* + H*", "rev-vdW-DF2": [-3.48, 7.8, 8.6, 9.2], "r²SCAN+rVV10": [-3.82, 0.51, 8.5, 9.2, 9.7], "optB88-vdW": [-3.32, 6.6, 7.7, 8.4], "RPBE": [-2.55, 0.74, 6.0, 7.2, 8.0], "bonds_at_the_saddle": "C–H 1.47 Å", "log10_prefactor": 13.7}, {"step": "Ir(C2H4)2(Cp)* + H* → Ir(C2H4)2* + CpH*", "note": "Its top isn't a converged saddle, but is held where a learned potential's was.", "rev-vdW-DF2": [-3.41, 0.4, 7.9, 8.6, 9.1], "r²SCAN+rVV10": [-3.61, 0.38, 8.1, 8.8, 9.3], "optB88-vdW": [-3.39, 0.42, 7.6, 8.4, 8.9], "RPBE": [-2.79, 0.41, 7.7, 8.5, 9.0], "log10_prefactor": 12.1}, {"step": "Ir(C2H4)2(Cp)* → Ir(C2H4)2Cp(g)", "rev-vdW-DF2": [1.6, 1.6, 0.5, 3.5, 5.5], "r²SCAN+rVV10": [2.0, 2.0, -3.7, 0.0, 2.5], "optB88-vdW": [1.54, 1.54, 1.2, 4.0, 5.9], "RPBE": [-0.09, 0.0, 13.0, 13.1, 13.1], "log10_prefactor": 17.6}], "CH3OH*": [{"step": "CH3OH* → CH3OH(g)", "rev-vdW-DF2": [0.76, 0.76, 8.8, 10.0, 10.9], "r²SCAN+rVV10": [0.93, 0.93, 6.9, 8.5, 9.5], "optB88-vdW": [0.78, 0.78, 8.5, 9.8, 10.7], "RPBE": [0.13, 0.13, 13.0, 13.1, 13.1], "log10_prefactor": 16.7}, {"step": "CH3OH* → CH3O* + H*", "values": "as above"}, {"step": "CH3OH* → CH2OH* + H*", "rev-vdW-DF2": [-0.49, 0.53, 7.7, 8.4, 8.9], "r²SCAN+rVV10": [-0.62, 0.48, 8.2, 8.8, 9.3], "optB88-vdW": [-0.41, 0.63, 6.6, 7.5, 8.1], "RPBE": [-0.27, 0.72, 5.6, 6.7, 7.5], "bonds_at_the_saddle": "C–H 1.38 Å", "log10_prefactor": 13.1}], "C2H4*": [{"step": "C2H4* → CH2CH* + H*", "rev-vdW-DF2": [-0.41, 0.29, 11.2, 11.4, 11.5], "r²SCAN+rVV10": [-0.57, 0.18, 12.3, 12.3, 12.3], "optB88-vdW": [-0.24, 0.45, 9.4, 10.0, 10.3], "RPBE": [-0.2, 0.47, 9.2, 9.8, 10.2], "bonds_at_the_saddle": "C–H 1.47 Å", "log10_prefactor": 13.9}, {"step": "C2H4* → 2 CH2*", "rev-vdW-DF2": [-0.02, 1.13, 1.7, 3.7, 5.1], "r²SCAN+rVV10": [-0.1, 1.11, 2.0, 3.9, 5.3], "optB88-vdW": [0.02, 1.21, 1.0, 3.1, 4.6], "RPBE": [0.04, 1.25, 0.5, 2.7, 4.2], "bonds_at_the_saddle": "C–C 1.98 Å", "log10_prefactor": 13.7}, {"step": "C2H4* → C2H4(g)", "values": "as above"}], "(Cp)*": [{"step": "(Cp)* → CHCHCHCHCH*", "values": "as above"}, {"step": "(Cp)* → cyclo[CCHCHCHCH]* + H*", "rev-vdW-DF2": [0.57, 1.29, 1.0, 3.2, 4.8], "r²SCAN+rVV10": [0.51, 1.31, 0.8, 3.0, 4.6], "optB88-vdW": [0.6, 1.32, 0.7, 2.9, 4.5], "RPBE": [0.62, 1.33, 0.7, 2.9, 4.5], "bonds_at_the_saddle": "C–H 1.62 Å", "log10_prefactor": 14.6}]}, "the_precursor_alone": {"about": "One dose and purge of the precursor on the clean face at 400 °C, in rev-vdW-DF2's simulation.", "gases_given_off_less_taken_up_per_nm2": {"H2(g)": 6.9, "Ir(C2H4)2Cp(g)": -1.6, "C2H4(g)": 0.12}, "left_on_each_nm2": {"CHCCHC*": 2.9, "C*": 2.1}, "one_of_its_routes": "Ir(C2H4)2Cp(g) → Ir(s) + 2 CHCCHC* + 9/2 H2(g) + C*", "steps": [{"step": "Ir(C2H4)2Cp(g) → Ir(C2H4)2(Cp)*", "values": "as above"}, {"step": "Ir(C2H4)2(Cp)* → Ir(C2H4)2* + (Cp)*", "values": "as above"}, {"step": "Ir(C2H4)2* → Ir(C2H4)* + C2H4*", "values": "as above"}, {"step": "(Cp)* → CHCHCHCHCH*", "values": "as above"}, {"step": "CHCHCHCHCH* → CHCHCCHCH* + H*", "values": "as above"}, {"step": "CHCHCCHCH* → CHCHCCHC* + H*", "values": "as above"}, {"step": "CHCHCCHC* → CHCCHC* + CH*", "values": "as above"}, {"step": "Ir(C2H4)* → Ir* + C2H4*", "values": "as above"}, {"step": "C2H4* → CH2CH* + H*", "times": "2", "values": "as above"}, {"step": "CH2CH* → C2H2* + H*", "times": "2", "rev-vdW-DF2": [-0.76, 0.27, 10.6, 11.0, 11.4], "r²SCAN+rVV10": [-0.83, 0.22, 11.0, 11.4, 11.7], "optB88-vdW": [-0.77, 0.27, 10.5, 11.0, 11.3], "RPBE": [-0.74, 0.26, 10.6, 11.1, 11.4], "bonds_at_the_saddle": "C–H 1.44 Å", "log10_prefactor": 13.4}, {"step": "C2H2* → CHC* + H*", "times": "2", "rev-vdW-DF2": [0.21, 0.94, 4.5, 6.1, 7.2], "r²SCAN+rVV10": [0.11, 0.92, 4.7, 6.2, 7.3], "optB88-vdW": [0.27, 1.0, 3.9, 5.6, 6.8], "RPBE": [0.26, 0.98, 4.1, 5.7, 6.9], "bonds_at_the_saddle": "C–H 1.47 Å", "log10_prefactor": 14.3}, {"step": "2 CHC* → CHCCHC*", "values": "as above"}, {"step": "CH* → C* + H*", "values": "as above"}, {"step": "2 H* → H2*, with no saddle by assumption", "times": "9/2", "note": "Many starts of H2* fell apart as they relaxed on the learned potential PET-MAD, so the simulation lets it split and rejoin with no saddle, beside any path that has one. DFT didn't test that.", "reaction_energy_eV": {"rev-vdW-DF2": 1.24, "r²SCAN+rVV10": 1.51, "optB88-vdW": 1.13, "RPBE": 1.04}}, {"step": "H2* → H2(g)", "times": "9/2", "rev-vdW-DF2": [0.05, 0.05, 11.7, 11.6, 11.6], "r²SCAN+rVV10": [0.07, 0.07, 11.5, 11.5, 11.4], "optB88-vdW": [0.06, 0.06, 11.5, 11.5, 11.5], "RPBE": [-0.03, 0.0, 12.6, 12.3, 12.2], "log10_prefactor": 12.1}, {"step": "Ir* → Ir(s)", "values": "as above"}]}, "by_thermodynamics": {"about": "Each reactant's most favourable overall reaction by itself or with the film, whatever its rate, among the calculated solids and this network's gases, by rev-vdW-DF2's free energy at 300 °C.", "Ir(C2H4)2Cp": {"reaction": "Ir(C2H4)2Cp(g) → Ir(s) + 23/4 C(s) + 13/4 CH4(g)", "electronic energy, and free energy at 200, 300 and 400 °C with each gas at 1 bar, in eV": {"rev-vdW-DF2": [-5.13, -6.44, -6.68, -6.92], "r²SCAN+rVV10": [-5.27, -6.58, -6.82, -7.06], "optB88-vdW": [-5.21, -6.52, -6.77, -7.0], "RPBE": [-4.32, -5.63, -5.88, -6.11]}, "agreement": "The functionals agree on the sign at 300 °C, where they differ by up to 0.94 eV, or 14% of its mean size."}, "CH3OH": {"reaction": "CH3OH(g) → 1/4 CO2(g) + 3/4 CH4(g) + 1/2 H2O(g)", "electronic energy, and free energy at 200, 300 and 400 °C with each gas at 1 bar, in eV": {"rev-vdW-DF2": [-0.68, -0.99, -1.04, -1.09], "r²SCAN+rVV10": [-0.7, -1.01, -1.06, -1.11], "optB88-vdW": [-0.68, -0.99, -1.04, -1.1], "RPBE": [-0.78, -1.09, -1.15, -1.2]}, "agreement": "The functionals agree on the sign at 300 °C, where they differ by up to 0.11 eV, or 10% of its mean size."}}, "decomposition_in_the_gas": {"method": "Single points in Gaussian bases in our DFT code, on PBE0-D3(BJ) structures, for the single steps that a search with the learned potential OrbMol-v2 found likeliest. Saddles have transition-state theory's rates, and bonds that break without one a ceiling, from rejoining at every collision. The rates are for 10 Pa of the vapour in 100 Pa of N2, and are forward ones alone, so less is lost where the products rejoin. Surfaces, chains and routes of several steps aren't counted, and can be far faster. Against 5 measured rates of silanes' and aluminium alkyls' eliminations at high pressure, the rates were off by a mean factor of 18.1 in ωB97M-V, 19.8 in PBE0-D3(BJ) and 86.0 in r²SCAN-D4. As free-energy barriers, in ωB97M-V, 8 differences between them of over 0.2 eV (0.68 on average) were 29% off, and 100% had the right sign. So ωB97M-V missed our pass mark (tenfold, with differences under 50% off and 85% right in sign). No transition metal's rate was checked, nor the slowing at low pressure. These rates aren't in the simulation.", "Ir(C2H4)2Cp": {"fastest_at_400_°C": "Ir(C2H4)2Cp → Ir(C2H4)Cp + C2H4", "log10 of a ceiling on the calculated channels' forward rate per second at 200, 300 and 400 °C": {"ωB97M-V": [-3.6, 0.2, 2.9], "PBE0-D3(BJ)": [-4.6, -0.6, 2.2], "r²SCAN-D4": [-4.5, -0.5, 2.4], "ωB97M(2)": [-5.3, -1.1, 1.8], "CCSD(T)": [-4.0, -0.1, 2.7]}}, "CH3OH": {"fastest_at_400_°C": "CH3OH → CH3 + OH", "log10 of a ceiling on the calculated channels' forward rate per second at 200, 300 and 400 °C": {"ωB97M-V": [-27.2, -20.1, -15.0], "PBE0-D3(BJ)": [-26.3, -19.3, -14.4], "r²SCAN-D4": [-24.5, -17.9, -13.2], "ωB97M(2)": [-27.5, -20.3, -15.2], "CCSD(T)": [-26.8, -19.7, -14.8]}}}}, "simulated_growth": {"about": "Simulated every 25 °C. Growth is the metal's atoms a nm² in the last cycle, and counts from 0.15. It's unlimited, as in chemical vapour deposition, if it's over 30 or if a dose of the precursor by itself still deposits over a quarter as much after 200 to 1,900 s of it, on the shared steps, which lack any traps or routes that this cycle's add. That deposit may then still be changing, by tenfold or more. What one reactant deposits otherwise is named at about that share, and etching is a net loss of the metal. Such rates assume an endless supply of gas. Self-limited growth needn't be saturated, since the cycle may clear the residues that stop a reactant by itself. A window is where growth is self-limited, the metal's share of the deposit is within 9 at.% of the film's, the precursor doesn't go on depositing with its residues, and no foreign solid is named. One is named only if it's favoured at the end of every dose (in unlimited growth, of the precursor's), among the elements and the incomplete set of compounds, nearly all binary, that were calculated. The face also has to hold over one atom a nm² of each of its foreign elements, even if only in whole ligands, so a solid may be favoured within a window too. Of several, the one that gains most for each of its atoms is named, though another may be more stable. All four functionals put every checked deposition from a halide, a carbonyl or RuO4 too far uphill, by about half of its enthalpy's mean size, so a lack of growth, or etching, may be false even where they agree.", "doubt": "The precursor's carbon has no sink in the model's main runs, so any that stays shuts the face, and limits the growth by assumption. A lack of deposition by the precursor alone, or a window's upper end, is therefore no sign that it's stable. In the other limit, if its carbon can also become graphite with no barrier, which may be too easy, the precursor alone first goes on depositing at 250 °C in rev-vdW-DF2. Only bare C atoms and chains become graphite, so any other fragments can jam the face, and delay that by over 100 K.", "rev-vdW-DF2": {"outcomes": {"50 to 650 °C": "no growth of Ir, with solid C favoured"}, "°C": [100, 150, 200, 250, 300, 350, 400], "Ir in a cycle": [0, 0, 0, 0, 0, 0, 0], "Ir from the precursor alone, with no sink for its carbon": [0, 0, 0, 0, 0, 0, 0], "Ir from the precursor alone, if its residues can form solids, and its carbon graphite, with no barrier": [0, 0, 0, 2.5, 4.5, 17, 370], "C left in broken ligands by its first dose": [15, 16, 16, 17, 16, 15, 14], "at_400_°C_where_the_cycles_give_no_growth": {"left_on_each_nm2": {"CHCCHC*": 3.4, "C*": 1.2}, "most_limiting_step": "None was found within a few cycles, but making C2H2* → C2H2(g) ten times faster both ways helps later. Over the last 20 of 200 more cycles the mean growth is 0.0031 with that haste, and 0.0007 without. No other step was followed so long."}}, "r²SCAN+rVV10": {"outcomes": {"50 to 625 °C": "no growth of Ir, with solid C favoured", "650 °C": "self-limited growth, with solid C favoured"}, "°C": [100, 150, 200, 250, 300, 350, 400], "Ir in a cycle": [0, 0, 0, 0, 0, 0, 0], "Ir from the precursor alone, with no sink for its carbon": [0, 0, 0, 0, 0, 0, 0], "Ir from the precursor alone, if its residues can form solids, and its carbon graphite, with no barrier": [0, 0, 0, 0.0057, 3.1, 6.5, 45], "C left in broken ligands by its first dose": [15, 16, 16, 17, 17, 16, 15], "at_400_°C_where_the_cycles_give_no_growth": {"left_on_each_nm2": {"CHCCHC*": 3.9, "C*": 0.41}, "most_limiting_step": "None was found within a few cycles, but making C2H2* → C2H2(g) ten times faster both ways helps later. Over the last 20 of 200 more cycles the mean growth is 0.00082 with that haste, and 0.00014 without. No other step was followed so long."}}, "optB88-vdW": {"outcomes": {"50 to 625 °C": "no growth of Ir, with solid C favoured", "650 °C": "self-limited growth, with solid C favoured"}, "°C": [100, 150, 200, 250, 300, 350, 400], "Ir in a cycle": [0, 0, 0, 0, 0, 0, 0], "Ir from the precursor alone, with no sink for its carbon": [0, 0, 0, 0, 0, 0, 0], "Ir from the precursor alone, if its residues can form solids, and its carbon graphite, with no barrier": [0, 0, 0, 2.7, 4.3, 8.3, 140], "C left in broken ligands by its first dose": [15, 16, 16, 16, 16, 14, 14], "at_400_°C_where_the_cycles_give_no_growth": {"left_on_each_nm2": {"CHCCHC*": 3.7, "C*": 0.73, "C2*": 0.056}, "most_limiting_step": "C2H2* → C2H2(g), in the dose and purge of CH3OH. Its barrier on the bare face is 3.55 eV. Made ten times faster both ways, it raises the growth a few cycles later from 0.0038 to 0.028, the most of 22 tried that pile up no residue. Over the last 20 of 200 more cycles the mean growth is 0.028 with that haste, and 0.0038 without."}}, "RPBE": {"outcomes": {"50 to 500 °C": "no growth of Ir", "525 to 650 °C": "no growth of Ir, with solid C favoured"}, "°C": [100, 150, 200, 250, 300, 350, 400], "Ir in a cycle": [0, 0, 0, 0, 0, 0, 0], "Ir from the precursor alone, with no sink for its carbon": [0, 0, 0, 0, 0, 0, 0], "Ir from the precursor alone, if its residues can form solids, and its carbon graphite, with no barrier": [0, 0, 0, 0, 0, 0, 0], "still_changing_in_the_last_cycle": "550 to 600 °C", "C left in broken ligands by its first dose": [0, 0.007, 0.013, 0.023, 0.036, 0.052, 0.07], "at_400_°C_where_the_cycles_give_no_growth": {"left_on_each_nm2": {"C*": 3.4}, "most_limiting_step": "The face is still slowly filling with C, of which the doses remove less than they bring."}}, "rev-vdW-DF2, if every adsorbate crowds every other": {"50 to 650 °C": "no growth of Ir, with solid C favoured"}}, "one_simulated_cycle": {"about": "Cycle 100 of rev-vdW-DF2's simulation at 400 °C, on each nm². Only the largest amounts are given.", "doses": [{"dose": "Ir(C2H4)2Cp", "gases_given_off_less_taken_up": {}, "left_after_its_purge": {"CHCCHC*": 3.4, "C*": 1.2}}, {"dose": "CH3OH", "gases_given_off_less_taken_up": {"H2(g)": 0.067, "CH3OH(g)": -0.057, "HCHO(g)": 0.044, "CO(g)": 0.013}, "left_after_its_purge": {"CHCCHC*": 3.4, "C*": 1.2}}]}, "simulated_window_up_to_400_°C": {"rev-vdW-DF2": "none", "r²SCAN+rVV10": "none", "optB88-vdW": "none", "RPBE": "none", "agreement": "No functional has one.", "rev-vdW-DF2, if every adsorbate crowds every other": "none", "rev-vdW-DF2, if the steps whose tops weren't found have no barrier": "none"}}